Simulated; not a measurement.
{"formula": "Ba2Cu4GaGe3", "space_group": "P-4m2", "property": "optical response and colour of a metal", "method": {"name": "r²SCAN", "program": "dft", "known_error": "In our tests on 21 metals, its reflectance near 633 nm missed the measured one by 4 percentage points in the median, but by 19 to 28 in copper, TiN and AuAl₂, and in an earlier test by 38 in VN."}, "notes": ["The spectrum is that of independent particles, without local fields or spin–orbit coupling. The free electrons' damping isn't calculated, but taken as 0.1 eV. The transitions between bands are smeared by 0.1 eV, and their lifetimes, which would smooth peaks and dips, are left out.", "A reflectance is a flat surface's at normal incidence, and the colour is that of its mirror reflection in daylight. They and ε are means over polarisations. The film is free-standing and has that mean ε, and the sunlight is AM1.5G. The sphere is far smaller than the wavelength, and a value for a range is a mean over photon energy. The dip is the lowest clear local minimum from 390 to 750 nm, and its place is only rough.", "r²SCAN puts the filled d bands of Cu too high, so any transitions from them begin too low, in a true metal by some tenths of an eV.", "The lowest plasmon is taken as the first energy at which ε₁ rises through zero with an ε₂ under 2, or under 5 if that zero is sharp. The strongest peak of energy loss can lie far higher. Over 8 eV ε₁ often grazes zero, so the plasmon can be many eV wide, and another zero could have counted. Its energy hasn't been tested against measurement."], "structure": {"cell": {"a": 4.362, "c": 10.528}, "sites": [["Ba", "2g", 0, 0.5, 0.2461], ["Cu", "1a", 0, 0, 0], ["Cu", "1b", 0.5, 0.5, 0], ["Cu", "2g", 0, 0.5, 0.6232], ["Ga", "1c", 0.5, 0.5, 0.5], ["Ge", "1d", 0, 0, 0.5], ["Ge", "2g", 0, 0.5, 0.8828]], "relaxed_in": "r²SCAN", "starting_structure": "a calculated one from the Alexandria database"}, "values": {"unscreened_plasma_energy_of_free_electrons_eV": 4.71, "least_unscreened_plasma_energy_over_polarisations_eV": 3.67, "polarisation_of_plasmon_and_onset": "across c", "lowest_plasmon_eV": 12.24, "interband_onset_eV": null, "reflectance_percent": {"450 nm": 32, "550 nm": 49, "633 nm": 59, "650 nm": 59}, "permittivity_at_633_nm": {"ε1": -6.5, "ε2": 11}, "dip_in_reflectance": {"wavelength_nm": 460, "reflectance_percent": 31}, "interband_ε2": {"0.5 eV": 44, "0.75 eV": 30, "1 eV": 28, "1.25 eV": 24, "1.5 eV": 17, "2 eV": 11, "3 eV": 10, "5 eV": 6.5}, "plasmonic_quality_−ε1/ε2_at_633_nm": 0.57, "colour_CIELAB": {"L*": 76, "a*": 4, "b*": 19, "C*": 19}, "sunlight_absorbed_by_an_opaque_piece_percent": 40, "daylight_through_a_10_nm_film_percent": 44, "width_of_hyperbolic_range_eV": 0.0, "absorption_of_a_small_sphere_in_water_um2_per_um3": {"400 to 700 nm": 25, "700 to 1350 nm": 6.3}, "mean_interband_ε2_from_800_to_2500_nm": 27}, "ground_state": {"method": "r²SCAN", "program": "dft", "energy_above_hull_meV_per_atom": 102, "magnetic_order": "none"}, "notes_on_the_results": {"notes": ["The free electrons' plasma energy is 4.71 eV (5.1 across c and 3.7 along c). The plasmon is given for light polarised across c, where the crystal conducts best. That polarisation's ε₁ first rises through zero at 2.66 eV, but with an ε₂ of 6.6 that is too damped to count as a plasmon. The lowest zero that is sharp, or has little loss, is the plasmon at 12.24 eV.", "Up to 8 eV, the mean ε₂ of the transitions between bands has a local peak of 11 at 3.4 eV. For light polarised across c, the ε₂ of the transitions between bands is already over 1 at 0.3 eV, the lowest energy that is looked at, so no onset is given. A clear window, in which it stays under 1 just above the plasmon, is looked for only where the plasmon lies under 5 eV.", "At 633 nm, depending on the polarisation, it reflects 61% across c and 54% along c, a contrast of 7 points.", "Between 0.5 and 5 eV, a small sphere of it in water absorbs with its most prominent peak at 2.55 eV, where its cross-section for each volume is 31 μm² per μm³ and ε is −1.8 + 7.0i for the polarisation that absorbs most. By 5 eV that cross-section has risen further, to 79. The sphere's plasmon needs ε₁ near −3.5 and a small ε₂.", "From 3.38 eV to 4.45 eV, ε₁ is negative for one polarisation and positive for another, and that is the widest of several such stretches. But to count as hyperbolic it has to be larger in size than ε₂ in both, and no such range is 0.05 eV wide. Within that stretch it comes nearest at 3.97 eV, where ε is −2.2 + 9.3i across c and 2.2 + 9.3i along c."]}, "run_times": {"this_property": ["r²SCAN single point with independent-particle optics (10 atoms, 294 k-points, 147-point k-mesh for the optics, 146 bands, k·p interpolation between the k-points): 70 s on 4 vCPUs (AMD EPYC)."]}}